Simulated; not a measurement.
{"material": "amorphous SiO₂/largely crystalline HfO₂ with an oxide layer of 75% Ga and 25% Ge", "family": "dipole layers between amorphous silica and largely crystalline hafnia", "design": {"dopant": "Ge", "codopant": "Ga", "share": 75}, "added_cations_1e14_per_cm2": {"Ga": 5.44, "Ge": 1.81}, "method": "Learned potentials made this structure. NEP89 quenched the two films, and PET-MAD relaxed them, and then, with every mass set to 25 u, melted the middle of the stack at 5000 K, held it at 3200 K for 4.5 ps, cooled it to 1400 K in 9 ps and then to 100 K, and relaxed it. r²SCAN at 500 eV (PAW, Γ point, dipole correction) then relaxed it for up to 12 steps, towards 0.12 eV/Å. Atoms tagged 0 stayed where the potentials put them, and those tagged 2 moved as one body. The undoped stacks' and crystalline oxides' values were calculated beforehand in the DFT code, with the same PAW files. A threshold shift is the vacuum step of a blank, which is the same stack with a layer of HfO₂, less this stack's.", "check_against_measurements": "This method missed its check: for six elements, differences between mean shifts were 0.32 V off, where 0.25 was allowed and predicting no change gives 0.44. That supports a large change's direction, and not its size. The other quantities are unchecked. No measured shift was compared for Ga. No measured shift was compared for Ge.", "limits": "There is no silicon channel, gate metal or fixed charge, and the layer was put at the interface by hand. The potentials have no explicit long-range electrostatics. PET-MAD's energies favour large dipoles more than r²SCAN's do, so it probably exaggerates differences between layers. The slab's free faces can set its gap. The melt's height is fixed by an assumed volume for each oxide, which the added thickness mostly repeats.", "note": "This is one small glass. Its step scatters from glass to glass by 0.6 to 1.2 V, depending on the layer, so only the mean of many is a prediction. A state's shares are as the DFT code divides it among the atoms, and another division would give other shares.", "zero_of_the_shifts": "The blank only adds HfO₂ to HfO₂, which should shift nothing, yet its vacuum step lies 0.26 ± 0.05 V from that of the stack with no layer, for an unknown cause. So the zero of these shifts is unsure by about that much, and those from the blank were mostly more negative than the measured ones.", "threshold_shift_of_all_cells_V": {"mean": 0.175, "standard_error": 0.072, "cells": 128, "mean_from_the_stack_with_no_layer": 0.44}, "r2SCAN": {"vacuum_step_hafnia_less_silica_eV": -1.981, "slab_gap_eV": 3.775, "highest_filled_state_shares": {"Si": 0.03, "O": 0.96, "Hf": 0.0, "Ga": 0.01, "Ge": 0.0}, "lowest_empty_state_shares": {"Si": 0.04, "O": 0.58, "Hf": 0.08, "Ga": 0.22, "Ge": 0.09}, "threshold_shift_V": 0.441, "largest_force_left_eV_per_angstrom": 0.112, "dopants": {"Ga": {"effective_coordination_number": 3.73, "oxygen_bond_angstrom": 1.844, "share_of_its_oxygens_on_Si": 0.6, "share_of_its_oxygens_on_Hf": 0.45}, "Ge": {"effective_coordination_number": 3.95, "oxygen_bond_angstrom": 1.761, "share_of_its_oxygens_on_Si": 0.5, "share_of_its_oxygens_on_Hf": 0.12}}, "Si_O_Si_bridges": 37, "oxygens_on_one_Si": 22, "O_O_bonds": 0}, "structure_from_the_learned_potentials": {"cell_angstrom": [10.5, 10.5, 29.0], "elements": "Si O Si O O O O Si Si Si O Si Si O O O O O Si O O O Si Si O O Si O O Si Si O Si O O O O O Si O O Si O O O O O Si Si O O O O Si Si O O O O O O Si Si O O O O Si O Si O O O Hf Hf O Hf Hf O Hf Hf O O O O O O O O O Hf Hf Hf O O O O O O O Hf Hf Hf Hf O O O O Hf O O O Hf O O Hf O O O O O Hf O O O O O Hf O O O O Hf O Hf Hf Hf Hf O O O O O Hf Ga O O O O Ge O O Ga Ga Ga Ga O O O O Ga O O O Ge", "tags": "111110010000110110011101010101100001001110000101001011000001110010111011222111211211211111222111121211121212111112122212112122121112111112111221111111111111111111111", "positions_angstrom": [[6.655, 1.419, 15.808], [0.214, 0.274, 12.303], [0.701, 3.58, 10.561], [1.849, 2.822, 15.472], [5.587, 1.994, 10.256], [4.228, 0.771, 6.012], [3.615, 0.023, 8.367], [0.506, 7.22, 12.728], [8.544, 1.323, 6.128], [1.654, 8.799, 6.632], [7.317, 7.693, 6.109], [6.32, 3.353, 6.164], [1.26, 10.025, 13.294], [6.826, 4.23, 9.718], [10.498, 6.438, 8.553], [10.282, 4.949, 10.83], [9.491, 6.613, 13.205], [3.289, 8.769, 6.463], [4.272, 9.977, 6.982], [7.488, 1.574, 12.133], [0.603, 5.45, 15.555], [0.418, 7.715, 11.222], [1.027, 1.058, 5.843], [5.702, 3.175, 9.187], [3.034, 5.487, 8.029], [4.285, 3.914, 9.456], [7.544, 6.204, 6.752], [1.689, 3.43, 11.811], [8.376, 9.32, 7.992], [3.328, 7.493, 16.507], [6.657, 5.86, 9.75], [3.107, 3.1, 7.138], [0.102, 6.146, 6.973], [7.594, 2.522, 5.579], [7.888, 10.376, 5.712], [10.179, 2.313, 10.624], [9.104, 5.886, 6.445], [1.35, 9.315, 8.174], [4.217, 9.829, 12.671], [9.815, 10.41, 9.83], [2.612, 5.962, 10.489], [2.081, 4.222, 7.673], [1.308, 1.248, 7.449], [0.946, 4.78, 6.666], [2.177, 1.953, 5.065], [2.607, 9.945, 12.404], [8.712, 1.345, 7.772], [6.432, 0.897, 11.054], [7.343, 9.203, 6.712], [6.665, 4.953, 6.171], [6.227, 7.449, 14.76], [1.139, 9.95, 5.585], [5.341, 10.311, 11.594], [3.764, 5.464, 9.492], [8.544, 0.18, 8.896], [5.803, 9.532, 7.104], [6.145, 2.661, 7.642], [0.892, 7.412, 6.324], [7.179, 6.339, 8.331], [7.524, 6.442, 10.972], [1.351, 3.737, 9.082], [0.248, 0.793, 10.768], [2.012, 0.276, 8.56], [4.918, 3.121, 5.327], [4.47, 0.328, 13.889], [10.025, 1.533, 5.483], [1.723, 0.748, 10.07], [1.605, 1.31, 15.969], [7.803, 4.346, 12.9], [3.613, 2.255, 5.838], [5.099, 6.332, 9.801], [7.294, 0.211, 9.891], [2.076, 9.649, 22.086], [9.082, 7.978, 23.216], [0.343, 5.541, 21.608], [0.672, 6.084, 19.505], [9.095, 2.665, 21.043], [9.628, 6.91, 15.367], [9.091, 4.552, 22.113], [3.908, 3.741, 15.72], [5.489, 7.825, 19.319], [7.332, 6.733, 23.344], [6.212, 10.288, 15.816], [7.209, 1.062, 20.752], [5.58, 1.585, 22.79], [7.093, 7.543, 17.566], [9.103, 9.713, 18.321], [3.622, 6.344, 15.34], [5.573, 4.641, 16.81], [3.931, 1.107, 20.785], [3.823, 0.25, 22.623], [7.324, 0.249, 22.635], [5.579, 7.986, 23.21], [9.661, 6.757, 17.424], [3.77, 3.704, 20.536], [1.388, 0.326, 14.699], [5.291, 2.637, 18.948], [3.834, 9.172, 23.926], [7.568, 1.507, 17.178], [9.082, 1.582, 22.806], [0.364, 0.165, 18.969], [1.378, 4.084, 13.666], [3.634, 0.304, 18.906], [3.843, 5.544, 21.606], [3.613, 6.165, 19.659], [2.081, 1.586, 22.788], [8.291, 5.882, 19.504], [2.071, 7.079, 21.409], [7.486, 5.557, 17.677], [2.035, 9.655, 18.378], [4.493, 7.586, 17.585], [5.98, 5.705, 19.128], [2.046, 2.609, 20.988], [5.593, 4.558, 22.103], [8.751, 8.638, 15.428], [0.322, 0.248, 22.633], [5.573, 7.078, 21.404], [3.832, 6.731, 23.347], [3.83, 8.899, 19.895], [0.328, 9.168, 23.935], [7.307, 8.753, 19.84], [7.43, 0.178, 18.954], [7.322, 9.17, 23.935], [2.039, 1.648, 19.155], [2.092, 4.556, 22.105], [0.333, 6.727, 23.353], [7.361, 3.592, 20.637], [7.347, 5.542, 21.606], [0.327, 3.594, 20.571], [0.314, 8.734, 19.874], [8.067, 5.641, 15.543], [5.581, 9.65, 22.074], [4.48, 4.473, 18.609], [5.546, 10.201, 18.435], [0.75, 5.282, 17.546], [9.09, 7.77, 19.33], [5.588, 2.669, 20.997], [2.078, 7.981, 23.215], [3.339, 4.045, 13.954], [1.468, 6.0, 13.075], [0.311, 1.012, 20.83], [9.085, 7.074, 21.408], [9.076, 9.645, 22.089], [2.114, 7.771, 19.437], [9.268, 2.331, 17.403], [3.057, 0.896, 16.714], [2.8, 4.384, 17.414], [5.212, 2.142, 15.763], [9.44, 4.117, 17.512], [4.665, 6.985, 14.02], [5.354, 5.517, 13.358], [0.722, 8.508, 13.73], [6.952, 5.556, 14.128], [0.948, 6.475, 10.026], [8.808, 5.509, 11.778], [4.247, 10.448, 15.603], [3.39, 8.83, 15.616], [10.021, 3.011, 13.541], [1.976, 7.088, 17.37], [9.153, 1.676, 19.133], [7.044, 8.573, 15.974], [4.347, 8.202, 12.856], [7.687, 2.069, 14.755], [0.288, 1.229, 16.984], [8.362, 2.642, 13.236]]}, "structure_after_r2SCAN": {"cell_angstrom": [10.5, 10.5, 29.0], "elements": "Si O Si O O O O Si Si Si O Si Si O O O O O Si O O O Si Si O O Si O O Si Si O Si O O O O O Si O O Si O O O O O Si Si O O O O Si Si O O O O O O Si Si O O O O Si O Si O O O Hf Hf O Hf Hf O Hf Hf O O O O O O O O O Hf Hf Hf O O O O O O O Hf Hf Hf Hf O O O O Hf O O O Hf O O Hf O O O O O Hf O O O O O Hf O O O O Hf O Hf Hf Hf Hf O O O O O Hf Ga O O O O Ge O O Ga Ga Ga Ga O O O O Ga O O O Ge", "tags": "111110010000110110011101010101100001001110000101001011000001110010111011222111211211211111222111121211121212111112122212112122121112111112111221111111111111111111111", "positions_angstrom": [[6.842, 1.443, 15.822], [0.293, 0.284, 12.315], [0.766, 3.612, 10.59], [2.0, 2.852, 15.485], [5.644, 2.031, 10.295], [4.228, 0.771, 6.012], [3.615, 0.023, 8.367], [0.613, 7.259, 12.71], [8.544, 1.323, 6.128], [1.654, 8.799, 6.632], [7.317, 7.693, 6.109], [6.32, 3.353, 6.164], [1.365, 10.061, 13.299], [6.866, 4.233, 9.718], [10.498, 6.438, 8.553], [10.353, 4.981, 10.853], [9.594, 6.665, 13.204], [3.289, 8.769, 6.463], [4.272, 9.977, 6.982], [7.607, 1.62, 12.126], [0.781, 5.478, 15.585], [0.513, 7.757, 11.21], [1.027, 1.058, 5.843], [5.737, 3.183, 9.19], [3.034, 5.487, 8.029], [4.317, 3.916, 9.441], [7.544, 6.204, 6.752], [1.784, 3.475, 11.822], [8.376, 9.32, 7.992], [3.513, 7.532, 16.547], [6.691, 5.86, 9.762], [3.107, 3.1, 7.138], [0.102, 6.146, 6.973], [7.594, 2.522, 5.579], [7.888, 10.376, 5.712], [10.238, 2.348, 10.692], [9.104, 5.886, 6.445], [1.35, 9.315, 8.174], [4.317, 9.89, 12.713], [9.817, 10.45, 9.846], [2.64, 5.966, 10.479], [2.081, 4.222, 7.673], [1.308, 1.248, 7.449], [0.946, 4.78, 6.666], [2.177, 1.953, 5.065], [2.714, 9.993, 12.416], [8.712, 1.345, 7.772], [6.51, 0.945, 11.079], [7.343, 9.203, 6.712], [6.665, 4.953, 6.171], [6.385, 7.48, 14.796], [1.139, 9.95, 5.585], [5.45, 10.355, 11.652], [3.792, 5.46, 9.485], [8.544, 0.18, 8.896], [5.803, 9.532, 7.104], [6.145, 2.661, 7.642], [0.892, 7.412, 6.324], [7.179, 6.339, 8.331], [7.584, 6.446, 10.965], [1.375, 3.736, 9.092], [0.277, 0.813, 10.778], [2.012, 0.276, 8.56], [4.918, 3.121, 5.327], [4.548, 0.402, 13.926], [10.025, 1.533, 5.483], [1.739, 0.756, 10.068], [1.773, 1.335, 15.974], [7.934, 4.38, 12.942], [3.613, 2.255, 5.838], [5.129, 6.318, 9.82], [7.313, 0.227, 9.899], [2.307, 9.692, 22.11], [9.313, 8.021, 23.24], [0.574, 5.584, 21.632], [0.861, 6.148, 19.538], [9.328, 2.706, 21.07], [9.816, 6.948, 15.369], [9.323, 4.595, 22.137], [4.064, 3.757, 15.732], [5.712, 7.863, 19.344], [7.564, 6.776, 23.368], [6.397, 10.319, 15.801], [7.433, 1.094, 20.773], [5.812, 1.629, 22.814], [7.289, 7.58, 17.598], [9.326, 9.751, 18.354], [3.792, 6.389, 15.375], [5.754, 4.667, 16.826], [4.158, 1.145, 20.814], [4.054, 0.294, 22.647], [7.556, 0.293, 22.659], [5.811, 8.03, 23.234], [9.865, 6.798, 17.436], [4.008, 3.748, 20.574], [1.503, 0.357, 14.709], [5.497, 2.655, 18.975], [4.066, 9.216, 23.95], [7.774, 1.524, 17.183], [9.314, 1.625, 22.83], [0.586, 0.206, 18.998], [1.526, 4.125, 13.676], [3.869, 0.356, 18.933], [4.074, 5.588, 21.63], [3.818, 6.193, 19.687], [2.313, 1.629, 22.812], [8.476, 5.945, 19.525], [2.302, 7.122, 21.433], [7.675, 5.594, 17.7], [2.268, 9.704, 18.425], [4.676, 7.609, 17.628], [6.173, 5.727, 19.145], [2.28, 2.652, 21.02], [5.824, 4.602, 22.127], [8.93, 8.665, 15.46], [0.553, 0.291, 22.657], [5.804, 7.121, 21.428], [4.064, 6.774, 23.371], [4.066, 8.943, 19.935], [0.559, 9.211, 23.959], [7.525, 8.796, 19.87], [7.644, 0.205, 18.977], [7.553, 9.214, 23.959], [2.268, 1.699, 19.19], [2.323, 4.599, 22.129], [0.564, 6.77, 23.377], [7.593, 3.631, 20.668], [7.579, 5.586, 21.63], [0.56, 3.638, 20.602], [0.542, 8.785, 19.908], [8.244, 5.681, 15.58], [5.813, 9.694, 22.098], [4.675, 4.505, 18.623], [5.766, 10.23, 18.427], [0.928, 5.322, 17.567], [9.322, 7.808, 19.349], [5.823, 2.708, 21.025], [2.31, 8.024, 23.239], [3.488, 4.084, 13.976], [1.565, 6.043, 13.094], [0.532, 1.06, 20.857], [9.317, 7.118, 21.432], [9.307, 9.688, 22.113], [2.339, 7.818, 19.464], [9.46, 2.362, 17.427], [3.22, 0.938, 16.723], [2.984, 4.414, 17.441], [5.399, 2.168, 15.8], [9.623, 4.15, 17.553], [4.824, 7.029, 14.051], [5.514, 5.568, 13.382], [0.849, 8.537, 13.728], [7.101, 5.585, 14.184], [0.995, 6.513, 9.993], [8.886, 5.559, 11.787], [4.429, 10.485, 15.637], [3.558, 8.883, 15.684], [10.155, 3.054, 13.57], [2.164, 7.127, 17.407], [9.362, 1.717, 19.16], [7.224, 8.602, 15.998], [4.466, 8.267, 12.926], [7.852, 2.091, 14.755], [0.486, 1.266, 17.02], [8.505, 2.674, 13.229]]}, "run_times": ["melt and quench of 2 cells with the learned potential PET-MAD, 64 runs (165 atoms): 2,608 to 5,691 s each on 4 vCPUs (AMD EPYC, Intel Xeon).", "r²SCAN relaxation, 128 runs (165 atoms): 103 to 816 s each on 16 vCPUs (AMD EPYC, Intel Xeon).", "HSE06 single point, 4 runs (165 atoms): 396 to 759 s each on 16 vCPUs (AMD EPYC)."]}